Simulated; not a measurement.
{"formula": "Y6AmO12", "space_group": "R-3", "property": "magnetic ordering temperature, exchange couplings and magnons", "method": {"name": "r²SCAN fit to collinear orders' energies, with a classical Monte Carlo", "program": "The DFT code and UppASD 6.0.2", "known_error": "Our tests had too few crystals with such spins to give its error."}, "notes": ["These values belong to the calculated collinear order, which may well not be the real one, and another order would have others.", "The couplings are from the energies of collinear orders, with the relaxed crystal held. 6 runs were made, in cells of up to 38 atoms. The k-meshes have 40 to 50 points.", "The Curie–Weiss temperature is much rougher than an ordering temperature, and can have the wrong sign where couplings compete.", "With the same couplings, quantum spins S would have mean-field and Curie–Weiss temperatures (S + 1)/S times as large as these classical ones.", "The remaining notes are on the crystal's structure and ground state.", "Nearly all the compounds of Am from which the hull is built are copies of like elements' compounds, so a missing competing phase is likelier than usual.", "A partly filled 5f shell has several states in r²SCAN, and a calculation can end in one that is up to 0.1 eV per atom above the lowest, with another gap and another ranking of the magnetic orders. In our tests against measurement, r²SCAN bound trivalent americium too weakly, by about 0.8 eV for each Am atom, and tetravalent by 0.4. So it can make americium divalent where it really isn't.", "r²SCAN puts the filled 5f levels of americium too high and the empty ones too low, so the real gap may be much wider than r²SCAN's, as it was by 1.5 to 2 eV in our tests of three dioxides.", "r²SCAN can choose the wrong magnetic order, or give one to a crystal that really has none."], "caution": "Some of these results are doubtful; see the notes after them.", "values": {"curie_temperature_K": null}, "structure": {"cell": {"a": 9.89, "c": 9.399}, "sites": [["Y", "18f", 0.0393, 0.2523, 0.642], ["Am", "3a", 0, 0, 0], ["O", "18f", 0.0312, 0.2219, 0.3992], ["O", "18f", 0.0398, 0.1968, 0.8875]], "relaxed_in": "r²SCAN", "starting_structure": "a guess, made by putting other elements into another crystal's structure, with its cell estimated from like compounds, by learned potentials and a fit to DFT's volumes"}, "ground_state": {"method": "r²SCAN", "program": "dft", "energy_above_hull_meV_per_atom": 0, "magnetic_order": "ferromagnetic", "kind_of_order_is_decided_in_this_method": false}, "notes_on_the_results": {"notes": ["Because of the f moments of Am, none of the figures below is given as a value.", "They are fitted to E = −Σ J e·e over pairs of unit vectors, so a positive J favours parallel spins. There are 3 couplings, out to 9.4 Å, which take in those of longer bonds. They have as many terms as there are energies, so nothing tests the fit. The spins are Am 3.0 μB, by the orders' net moments. Spin–orbit coupling is left out, and the functional describes the f moments of Am badly, so what follows may be far from the truth. One of the orders lies 0.11 meV per spin below the calculated order.", "The chief couplings in meV, each with the first atom's number of such neighbours: Am–Am −0.03 (6 at 6.51 Å), +0.03 (6 at 8.48 Å), +0.03 (2 at 9.40 Å).", "All of one atom's couplings add up to: Am +0.09 meV.", "Cooled in UppASD, the model ends in another collinear order, 0.11 meV per spin below this order. That gain is 71.1% of the cooled state's energy. In that state the Am–Am pairs at 6.51 Å that are parallel in this order have a mean cosine of −1.00, and the Am–Am pairs at 9.40 Å that are parallel in this order have a mean cosine of −1.00.", "In a classical Monte Carlo (UppASD) the cooled state orders at 0.90 K, against 1.2 K in mean field. That state isn't the collinear order that was calculated. The Curie–Weiss temperature is +0.34 K for these classical spins.", "The remaining notes are on the crystal's structure and ground state.", "The ground state's moments on americium are the spins alone, without the orbital moments that spin–orbit coupling brings. The real moments on americium, and their order, may be quite different, or they may vanish.", "The magnetic order is undecided, since the lowest states are too close to rank with confidence.", "The gap depends on the order: in r²SCAN and on the same k-points, another state, with opposed spins and no net moment, has a gap that is 0.13 eV wider."]}, "run_times": {"this_property": ["r²SCAN single point, 6 runs (38 atoms, spin-polarised): from 43 s (50 k-points) to 2.4 min (45 k-points) on 16 vCPUs (Intel Xeon), summing to 9.7 min.", "UppASD, classical Heisenberg Monte Carlo temperature scan with the model's ground state (1 spin and 7 couplings per cell, supercells of some thousands of spins): 34 s on 16 vCPUs (AMD EPYC).", "Together these used 2.7 vCPU-hours."]}}